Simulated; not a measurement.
{"formula": "CdSiAs2", "space_group": "I-42d", "property": "point defect", "of": {"defect": "As vacancy"}, "method": {"name": "HSE06 supercell at one k-point, with the atoms held where r²SCAN left them after a search in PBEsol, and corrected for its size", "program": "VASP 6.6.1, with our DFT code for the band gap and the permittivities, our DFT code for the step to the valence-band top, and pydefect 0.10.1 for the correction", "known_error": "Seven anion vacancies' levels were 0.5 eV from measured ones on average. Any check of this hybrid's levels against measurement, here or in the notes, used r²SCAN's step from the supercell's highest filled level to the valence-band top. None was repeated with the hybrid's own step, which is used here. That step is calculated in our DFT code, and is taken to be the same in VASP."}, "notes": ["Charges from +3 to −3 were calculated, in a supercell of 48 atoms whose images lie 10.8 Å apart. There, at one mean-value k-point, away from Γ, VASP relaxed 21 defect structures with PBEsol, and then, with r²SCAN, the best at each charge that the defect held. A relaxation stops, often at its first step in the second functional, once it is predicted to gain under 4 meV more in the first or 8 meV in the second, and that gain is counted. One that runs out of steps may have up to 50 meV left. The size correction (after Kumagai and Oba) uses a static permittivity of 13.5 to 14.1 by axis.", "Only the nearest neighbours are listed, so longer bonds may be left out."], "caution": "Some of these results are doubtful; see the notes after them.", "values": {"host_band_gap_eV": 1.43, "stable_charges": [3, 1, 0, -1], "further_charges_may_be_stable": true, "transition_levels": [{"charges": "+3/+1", "above_valence_band_eV": 0.02, "below_conduction_band_eV": 1.41}, {"charges": "+1/0", "above_valence_band_eV": 0.33, "below_conduction_band_eV": 1.1}, {"charges": "0/-1", "above_valence_band_eV": 0.43, "below_conduction_band_eV": 1.0}]}, "structure": {"cell": {"a": 5.918, "c": 10.937}, "sites": [["Cd", "4a", 0, 0, 0], ["Si", "4b", 0, 0, 0.5], ["As", "8d", 0.2905, 0.25, 0.125]], "relaxed_in": "r²SCAN", "starting_structure": "a calculated one from the Materials Project"}, "ground_state": {"method": "r²SCAN", "program": "our DFT code", "energy_above_hull_meV_per_atom": 0, "magnetic_order": "none"}, "notes_on_the_results": {"notes": ["VASP then ran HSE06 on six of the defect's structures and on the perfect cell, with the atoms held. Those are the states that were stable in r²SCAN or might become so, and the hybrid hasn't tested any other charge. The valence-band top is the perfect cell's highest level, moved by HSE06's own step from its k-point to the true top, and the gap of 1.4 eV is HSE06's by our DFT code. The step from the perfect cell's highest filled level to the valence-band top is 0.41 eV, by two HSE06 runs in our DFT code on r²SCAN's structures: the perfect supercell at its one k-point, and the crystal's own cell on a k-mesh. Having only one k-point shifts that level, usually downwards through the exact exchange, and counting the step from it cancels that error.", "As the Fermi level rises through the gap, the defect's charge goes from +3 to +1, then 0, then −1. (+3/+1) lies 0.02 eV above the valence-band top and 1.41 eV below the conduction-band bottom. It takes more than one electron at once, but there the charge +2 lies 0.01 eV higher, so near that a negative U isn't shown. (+1/0) lies 0.33 eV above the valence-band top and 1.10 eV below the conduction-band bottom. (0/−1) lies 0.43 eV above the valence-band top and 1.00 eV below the conduction-band bottom.", "Counting from the valence-band top, the study from r²SCAN's energies, in the same gap, has (+1/0) at 0.24 eV; (0/−1) at 0.48 eV.", "At a charge of +3, its 2 nearest Si (at first 2.37 Å away) move about 0.6 Å outwards, and its 2 nearest Cd (at first 2.65 Å away) move about 0.4 Å outwards. At a charge of +1, its 2 nearest Si (at first 2.37 Å away) move about 0.15 Å inwards, and its 2 nearest Cd (at first 2.65 Å away) move about 0.25 Å outwards. At a charge of 0, with one unpaired electron and 62% of the atoms' spin on two Si and four As, one Cd atom nearby moves 1.7 Å towards the site, and then has 2 Si at 2.75 to 2.82 Å, 2 As at 3.10 Å and 1 Cd at 3.42 Å. At a charge of −1, one Cd atom nearby moves 1.8 Å towards the site, and then has 2 Si at 2.64 to 2.73 Å, 2 As at 3.16 Å and 1 Cd at 3.39 Å.", "That near the valence-band top, and at so high a charge, (+3/+1) may not lie in the gap at all, given the error of the correction for the cell's size.", "The charge 0 is stable by only 0.05 eV, which is within this method's error, so it may not be stable at all.", "The remaining notes are on the crystal's structure and ground state.", "At its size, the gap in r²SCAN is typically 20 to 40% too narrow, by our tests, and can be under half the real one."]}, "run_times": {"this_property": ["Our DFT code, r²SCAN single point (8 atoms, 75 k-points): 4 s on 4 vCPUs (AMD EPYC).", "Our DFT code, HSE06 single point with band energies (8 atoms, 75 k-points, bands at 4 k-points): 55 s on 16 vCPUs (Intel Xeon).", "Our DFT code, r²SCAN single point with band energies (8 atoms, 5×5×5 k-mesh, bands at 4 k-points): 9 s on 4 vCPUs (AMD EPYC).", "Our DFT code, r²SCAN DFPT Γ-point phonons, permittivity and Born charges with their ground state (8 atoms, 147 k-points, 147-point k-mesh for the density and further k-points of its own for the field's response): 3.1 min on 4 vCPUs (Intel Xeon 6975P-C).", "pydefect, finite-size charge corrections, 29 runs: 2 to 3 s each on 4 vCPUs (AMD EPYC), summing to 62 s.", "Our DFT code, HSE06 single point of the perfect supercell for the step to the valence-band top (48 atoms, 1 k-point): 12 s on 16 vCPUs (Intel Xeon).", "Our DFT code, HSE06 single point with band edges for the step to the valence-band top (8 atoms, 125 k-points): 12 s on 16 vCPUs (Intel Xeon).", "Its runs, timed or not, include those on the perfect crystal, and the semilocal search for the defect's structures."]}}